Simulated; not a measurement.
{"formula": "MgCu2Zn", "space_group": "P4/mmm", "property": "electric field gradients and quadrupole couplings", "method": {"name": "r²SCAN", "program": "dft", "known_error": "In our tests on 74 crystals, 83 quadrupole couplings of various elements lay typically 10% from the measured ones, and within 25% four times in five, though small ones can be far off."}, "notes": ["The gradients are for atoms at rest. Vzz is the tensor's principal value of largest size. A coupling is the size of eQVzz/h, for the isotope's tabulated quadrupole moment Q (Stone, IAEA, INDC(NDS)-0833, 2021)."], "caution": "Some of these results are doubtful; see the notes after them.", "values": {"sites": {"Mg": {"Vzz_1e21_V_per_m2": 0.0}, "Cu": {"Vzz_1e21_V_per_m2": -0.31, "asymmetry": 0.0, "Vzz_axis": "along c (towards a neighbouring Cu)", "isotope": "63Cu", "quadrupole_coupling_size_MHz": 1.63, "highest_NQR_line_MHz": 0.817}, "Zn": {"Vzz_1e21_V_per_m2": null}}}, "structure": {"cell": {"a": 3.027, "c": 6.006}, "sites": [["Mg", "1a", 0, 0, 0], ["Cu", "2h", 0.5, 0.5, 0.2772], ["Zn", "1b", 0, 0, 0.5]], "relaxed_in": "r²SCAN", "starting_structure": "a calculated one from the Alexandria database"}, "ground_state": {"method": "r²SCAN", "program": "dft", "energy_above_hull_meV_per_atom": 69, "magnetic_order": "none"}, "notes_on_the_results": {"notes": ["In 10²¹ V/m², Vzz comes out as +0.09 (asymmetry 0.00) at Zn. That isn't given as a value, since it changes much with the k-points.", "At Cu, a coarser mesh of k-points changes the gradient by 7%.", "By Löwdin's projections, Cu's d orbitals hold 9.84 electrons, and dxy + dx²−y² − (dxz + dyz)/2 − dz² is 0.00, with z along the axis of Vzz. These counts move charge from anions to cations, so they compare only between sites with like neighbours, and to about 0.03 electron. A positive imbalance makes Vzz more positive, but uneven p orbitals, which aren't counted, often outweigh it.", "At Mg, Vzz is under 0.005 in size, and is counted as zero."]}, "run_times": {"this_property": ["r²SCAN single point with electric field gradients (4 atoms, 17,576 k-points): 16 s on 16 vCPUs (AMD EPYC).", "r²SCAN single point with electric field gradients (4 atoms, 7,056 k-points): 25 s on 4 vCPUs (AMD EPYC).", "r²SCAN single point (4 atoms, 3,872 k-points): 23 s on 4 vCPUs (AMD EPYC).", "Together these used 7.5 vCPU-minutes."]}}